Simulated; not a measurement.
{"title": "H₂S(g) → SH* + H*, at a threefold atom at the trench's edge and the dimer atom that it bears (bare In and bare As) on InAs(001)-β2(2×4)", "sort": "dissociative adsorption", "process": "epitaxy on InAs from the vapour, or its doping, pretreatment or contamination", "equation": "H₂S(g) → SH* + H*", "surface": "InAs(001)-β2(2×4): two As dimers on top and one in a trench. It is clean. The site is a threefold atom at the trench's edge and the dimer atom that it bears (In and As), which are bare. In the equation, * marks a group on the surface.", "molecules": ["hydrogen sulfide"], "series": [{"series": "dissociative adsorption, as the crystal changes (reaction: H₂S(g) → SH* + H*; face: (001)-β2(2×4); cover of the other sites: none; site: a threefold atom at the trench's edge and the dimer atom that it bears)", "what_changes": "the crystal", "here": "InAs, at a threefold atom at the trench's edge and the dimer atom that it bears (bare In and bare As)"}, {"series": "dissociative adsorption, as the reaction changes (crystal: InAs; face: (001)-β2(2×4); cover of the other sites: none; at a threefold atom at the trench's edge and the dimer atom that it bears (bare In and bare As))", "what_changes": "the reaction", "here": "H₂S(g) → SH* + H*"}, {"series": "dissociative adsorption, as the site changes (reaction: H₂S(g) → SH* + H*; crystal: InAs; face: (001)-β2(2×4); cover of the other sites: none)", "what_changes": "the site", "here": "at a threefold atom at the trench's edge and the dimer atom that it bears (bare In and bare As)"}], "method": {"slab": "The slab has 7 atomic layers, and was built at the bulk's r²SCAN+rVV10 lattice constants. Its lowest two layers are held, as is the underside's ending of H on three dangling bonds in four. The top's reconstruction and cover were chosen, and weren't tested against others. For this record DFT relaxed all but the 56 held atoms of the slab's 124 (In₄₄As₅₆H₂₄), in a periodic cell of 17.20 by 17.20 Å at 90° (2.96 nm²) that is 25 Å high.", "dft": "Plane-wave PAW DFT in our DFT code, with a cutoff of 510 eV (around which the plane waves fade out), the single k-point (0.25, 0.25), Gaussian smearing of 0.02 eV and a dipole correction. Each gas is one molecule in a box, at the same cutoff. Structures were converged on r²SCAN+rVV10's own forces, to 0.03 eV/Å unless a doubt says otherwise, by our optimiser, in which a learned potential only chooses the next point. Each energy is then a single point with a search for lower electronic states, magnetic ones included. The values in HSE06-D3(BJ), rev-vdW-DF2 and RPBE are such single points on r²SCAN+rVV10's structures, and not those methods' own minima or saddles. RPBE has no dispersion term, so can put a state that dispersion binds, as it does a large adsorbed molecule, far too high.", "search": "Paths were searched with the potential PET-MAD (PET-MAD-S 1.6, learned from r²SCAN without spin), with D3(BJ) added. From 2 choices of reacting atoms it relaxed 97 poses with the bonds half made, tried to climb from 16 of them to saddles, and drove the bonds from 10 other starts, and found 11 paths, repeats included. The choices were of these sorts: SH goes to the In atom and H to the As atom; SH goes to the As atom and H to the In atom. 3 of the lowest paths were then tried in DFT. The record gives one that runs downhill from the gas if there is one, and otherwise the lowest, preferring those without side reactions. Each saddle has a negative curvature in DFT, and was followed down on both sides. A lower path, or another reaction altogether, may exist. Any barrier between the gas and the path's start wasn't searched for in DFT.", "zero_point_terms": "They are harmonic, from the vibrations of 9 atoms at and around the reacting bonds, with all the others held. Each is for r²SCAN+rVV10's own states, and needn't suit a method whose value is between others.", "warnings": "The optimiser's points go through the program's interface for dynamics, which can warn of a trajectory's energy whenever the search jumps to an unrelated structure. A real change of electronic state at a given structure shows against its single point, and is then listed as a doubt."}, "known_errors": ["This sort of step missed our check against measurements. Against 3 measured activation energies of hydrides' and HCl's sticking on Si(001) and Ge(001), with zero-point terms added and the lowest of our mechanisms for each, r²SCAN+rVV10 was off by 0.33 eV on average (98% of their mean size), and too low in each. On the same structures the error was 0.26 eV (77%) in HSE06-D3(BJ), 0.21 eV (62%) in rev-vdW-DF2, 0.19 eV (57%) in RPBE. An apparent activation energy of sticking is only a rough measure of the saddle's energy from the gas.", "In 94 random steps of this kind, a second search with two to four times the tries found a path more than 0.1 eV lower, or one with no barrier, in 6, where barriers averaged 1.0 eV. Six slower ones hadn't ended, and neither search can find a mechanism that wasn't among its routes.", "On our structures, mostly of non-metals, VASP's single points repeated 133 of r²SCAN+rVV10's barriers to 0.008 eV on average (1% of their mean size), and 159 reaction energies to 0.012 eV (1%). A finer k-mesh moved such values by under 0.01 eV on average (under 1%), and by 0.17 eV at most.", "Energies are electronic ones, extrapolated to no smearing, with no zero-point, thermal or entropy terms and no spin–orbit coupling. They hold for this slab and coverage, and the slab's size wasn't varied for this case."], "reacting_bonds": {"site_and_mechanism": "SH goes to the In atom and H to the As atom", "bonds_to_form": ["S125–In14", "H126–As4"], "bonds_to_break": ["S125–H126"]}, "outcome": "One saddle was found on the path.", "values": [{"quantity": "barrier", "definition": "The energy of the saddle less that of the adsorbed complex. The path itself starts 0.09 eV above the latter, and no barrier between those two was calculated.", "eV": {"r²SCAN+rVV10": 0.67, "HSE06-D3(BJ)": 0.75, "rev-vdW-DF2": 0.68, "RPBE": 0.62}, "agreement": "The slab's 3 methods with dispersion span 0.08 eV, or 12% of r²SCAN+rVV10's value.", "zero_point_term_to_add_eV": {"r²SCAN+rVV10": -0.1}}, {"quantity": "saddle's energy from the gas", "definition": "The energy of the saddle less that of the reactants apart. It's negative where the saddle lies below the gas's level.", "eV": {"r²SCAN+rVV10": 0.01, "HSE06-D3(BJ)": 0.0, "rev-vdW-DF2": 0.13, "RPBE": 0.47}, "agreement": "The slab's 3 methods with dispersion span 0.13 eV.", "zero_point_term_to_add_eV": {"r²SCAN+rVV10": -0.04}}, {"quantity": "reverse barrier", "definition": "The energy of the saddle less that of the path's end.", "eV": {"r²SCAN+rVV10": 0.92, "HSE06-D3(BJ)": 1.02, "rev-vdW-DF2": 0.82, "RPBE": 0.8}, "agreement": "The slab's 3 methods with dispersion span 0.20 eV, or 22% of r²SCAN+rVV10's value.", "zero_point_term_to_add_eV": {"r²SCAN+rVV10": -0.07}}, {"quantity": "adsorption energy", "definition": "The energy of the adsorbed complex less that of the reactants apart. It's negative where the gas binds, before it reacts. Only places near the reacting sites were searched.", "eV": {"r²SCAN+rVV10": -0.66, "HSE06-D3(BJ)": -0.75, "rev-vdW-DF2": -0.56, "RPBE": -0.15}, "agreement": "The slab's 3 methods with dispersion agree on the sign, and span 0.19 eV, or 29% of r²SCAN+rVV10's value. RPBE, without dispersion, has the same sign as r²SCAN+rVV10.", "zero_point_term_to_add_eV": {"r²SCAN+rVV10": 0.06}}, {"quantity": "reaction energy", "definition": "The energy of the path's end less that of the reactants apart. It's negative where the step releases energy. The product is the minimum in which this path ends, and may not be the lowest.", "eV": {"r²SCAN+rVV10": -0.91, "HSE06-D3(BJ)": -1.02, "rev-vdW-DF2": -0.69, "RPBE": -0.33}, "agreement": "The slab's 3 methods with dispersion agree on the sign, and span 0.33 eV, or 36% of r²SCAN+rVV10's value. RPBE, without dispersion, has the same sign as r²SCAN+rVV10.", "zero_point_term_to_add_eV": {"r²SCAN+rVV10": 0.04}}], "rate_constants": {"about": "log₁₀ of rates in s⁻¹ over one saddle at one site, by harmonic transition-state theory. Each takes its method's energies, and r²SCAN+rVV10's quantum vibrations of the atoms that the zero-point terms cover, with those under 50 cm⁻¹ raised to that. The spread is that of the methods with dispersion. It isn't the whole error, since tunnelling, other paths, anharmonic motion and the other atoms' entropy are left out. None is given where a barrier is too low for the theory, or from a molecule that the method binds by under 3kT. They haven't been checked against measurements, and aren't rates of growth or etching.", "tables": [{"of": "From the gas over the saddle. It's for a free site and an ideal gas at 1 Torr, and holds while adsorbed molecules mostly desorb again. None is given where they would mostly fill the site.", "rates": [{"celsius": 400, "log10_per_second": {"r²SCAN+rVV10": 2.5, "HSE06-D3(BJ)": 2.5, "rev-vdW-DF2": 1.6, "RPBE": -1.0}, "spread_in_decades": 0.9}, {"celsius": 550, "log10_per_second": {"r²SCAN+rVV10": 2.5, "HSE06-D3(BJ)": 2.6, "rev-vdW-DF2": 1.8, "RPBE": -0.3}, "spread_in_decades": 0.8}, {"celsius": 700, "log10_per_second": {"r²SCAN+rVV10": 2.6, "HSE06-D3(BJ)": 2.7, "rev-vdW-DF2": 2.0, "RPBE": 0.2}, "spread_in_decades": 0.7}]}, {"of": "From the adsorbed complex over the saddle. The molecule can desorb instead, so this doesn't rank gases by how readily they react.", "rates": [{"celsius": 400, "log10_per_second": {"r²SCAN+rVV10": 7.9, "HSE06-D3(BJ)": 7.3, "rev-vdW-DF2": 7.9, "RPBE": null}, "spread_in_decades": 0.6}, {"celsius": 550, "log10_per_second": {"r²SCAN+rVV10": 8.8, "HSE06-D3(BJ)": 8.2, "rev-vdW-DF2": 8.7, "RPBE": null}, "spread_in_decades": 0.6}, {"celsius": 700, "log10_per_second": {"r²SCAN+rVV10": 9.3, "HSE06-D3(BJ)": 8.9, "rev-vdW-DF2": 9.3, "RPBE": null}, "spread_in_decades": 0.4}]}, {"of": "Backwards from the path's end over the saddle.", "rates": [{"celsius": 400, "log10_per_second": {"r²SCAN+rVV10": 6.1, "HSE06-D3(BJ)": 5.4, "rev-vdW-DF2": 6.9, "RPBE": 7.0}, "spread_in_decades": 1.5}, {"celsius": 550, "log10_per_second": {"r²SCAN+rVV10": 7.3, "HSE06-D3(BJ)": 6.7, "rev-vdW-DF2": 7.9, "RPBE": 8.0}, "spread_in_decades": 1.2}, {"celsius": 700, "log10_per_second": {"r²SCAN+rVV10": 8.1, "HSE06-D3(BJ)": 7.6, "rev-vdW-DF2": 8.6, "RPBE": 8.7}, "spread_in_decades": 1.0}]}]}, "states": {"about": "All of these are r²SCAN+rVV10's, unless a key names another method. An atom's number is its place in the cell, and a bonded neighbour is any atom within about 1.3 times the sum of the covalent radii, which at a saddle can be a mere contact. Energies count from the surface before the step, with any arriving gas far away. An imaginary wavenumber is from DFT's curvature along a direction that the optimiser's model gave, so its size is a lower limit. Stiff vibrations are the harmonic ones above 1300 cm⁻¹, of the atoms around the reacting bonds alone. Bader's charges are left out where their basins were doubtful, and on a slab with covalent bonds between like atoms, where their signs can mislead. Löwdin's are on another scale, and are too positive by the electrons that their orbitals miss, as their mean shows. A slab's gap and edges are those of the whole thin slab at its k-points, surface states and underside included, so they aren't the material's own. Those points omit Γ, so they can overstate even the slab's gap, and serve only to compare states. Where a molecule has no bound empty level, its LUMO is a state of its box. The dipole is the whole cell's, and is positive where its positive end is on top.", "in_order": [{"state": "the surface before the step", "is": "a minimum", "bonded_neighbours_Å": {"As4": "As6 2.48, In14 2.59, In13 2.71", "In14": "As4 2.59, As31 2.61, As27 2.65"}, "loewdin_charges_e": {"As4": -0.12, "In14": 0.36, "mean of all atoms": 0.03}, "gap_eV": {"r²SCAN+rVV10": 1.1, "HSE06-D3(BJ)": 1.47}, "band_edges_from_the_vacuum_eV": {"r²SCAN+rVV10": {"highest_filled": -5.26, "lowest_empty": -4.15}, "HSE06-D3(BJ)": {"highest_filled": -5.45, "lowest_empty": -3.98}}, "dipole_e_Å": -0.65}, {"state": "the arriving gas", "is": "a molecule of H₂S", "lengths_Å": {"S125–H126": 1.34}, "stiff_vibrations_per_cm": [2704, 2718], "bonded_neighbours_Å": {"S125": "H126 1.34, H127 1.34", "H126": "S125 1.34"}, "loewdin_charges_e": {"S125": -0.18, "H126": 0.17, "mean of all atoms": 0.05}, "homo_lumo_gap_eV": {"r²SCAN+rVV10": 6.17, "HSE06-D3(BJ)": 6.45}}, {"state": "the adsorbed complex", "is": "a minimum off the path, the lowest that was found with the gas whole, which may lie at another site", "energy_eV": -0.66, "lengths_Å": {"S125–H126": 1.36, "S125–In14": 2.89, "H126–As32": 2.88}, "stiff_vibrations_per_cm": [2511, 2578], "bonded_neighbours_Å": {"In14": "As31 2.62, As4 2.62, As27 2.67, S125 2.89", "As32": "As36 2.51, In48 2.65, In45 2.66", "S125": "H127 1.35, H126 1.36, In14 2.89", "H126": "S125 1.36"}, "loewdin_charges_e": {"In14": 0.32, "As32": -0.2, "S125": 0.0, "H126": 0.16, "mean of all atoms": 0.03}, "gap_eV": {"r²SCAN+rVV10": 1.12, "HSE06-D3(BJ)": 1.49}, "dipole_e_Å": -0.61}, {"state": "the path's start", "is": "a minimum", "energy_eV": -0.57, "lengths_Å": {"S125–In14": 2.91, "H126–As4": 4.39, "S125–H126": 1.35}}, {"state": "the saddle", "is": "a saddle", "energy_eV": 0.01, "lengths_Å": {"S125–In14": 2.61, "H126–As4": 1.74, "S125–H126": 1.8}, "angles_deg": {"H126–S125–In14": 68, "S125–H126–As4": 144}, "imaginary_wavenumber_per_cm": 728, "stiff_vibrations_per_cm": [2681], "bonded_neighbours_Å": {"As4": "H126 1.74, As6 2.47, In14 2.66, In13 2.71", "In14": "As31 2.61, As27 2.66, As4 2.66, S125 2.61", "S125": "H127 1.34, In14 2.61", "H126": "As4 1.74"}, "loewdin_charges_e": {"As4": -0.12, "In14": 0.36, "S125": -0.21, "H126": 0.1, "mean of all atoms": 0.03}, "gap_eV": {"r²SCAN+rVV10": 1.13, "HSE06-D3(BJ)": 1.49}, "dipole_e_Å": -0.64}, {"state": "the path's end", "is": "a minimum", "energy_eV": -0.91, "lengths_Å": {"S125–In14": 2.44, "H126–As4": 1.51, "S125–H126": 4.59}, "stiff_vibrations_per_cm": [2191, 2675], "bonded_neighbours_Å": {"As4": "H126 1.51, As6 2.48, In14 2.71, In13 2.72", "In14": "S125 2.44, As31 2.63, As27 2.67, As4 2.71", "S125": "H127 1.34, In14 2.44", "H126": "As4 1.51"}, "loewdin_charges_e": {"As4": 0.04, "In14": 0.38, "S125": -0.32, "H126": 0.05, "mean of all atoms": 0.03}, "gap_eV": {"r²SCAN+rVV10": 1.13, "HSE06-D3(BJ)": 1.49}, "dipole_e_Å": -0.57}]}, "structures": {"about": "Positions in Å of the reacting groups and the atoms that hold them, with the vacuum along +z. The slab is periodic in its plane, so two bonded atoms may be printed a cell apart. The minima and saddles are r²SCAN+rVV10's.", "the path's start": "As4 8.71 7.33 16.24; As6 8.68 9.81 16.25; In13 6.60 6.69 14.67; In14 10.39 6.62 14.37; As27 10.87 4.28 13.19; As31 10.93 8.62 12.76; S125 13.14 6.59 15.30; H126 13.09 7.60 16.19; H127 13.00 5.65 16.24", "the saddle": "As4 8.55 7.43 16.02; As6 8.63 9.88 16.25; In13 6.36 6.64 14.63; In14 10.50 6.62 14.40; As27 10.88 4.28 13.20; As31 10.99 8.63 12.81; S125 11.74 6.60 16.70; H126 9.99 6.99 16.89; H127 11.46 5.30 16.87", "the path's end": "As4 8.70 7.45 15.76; As6 8.68 9.88 16.22; In13 6.39 6.65 14.55; In14 10.94 6.61 14.48; As27 10.87 4.26 13.20; As31 10.93 8.60 12.77; S125 13.06 6.74 15.68; H126 8.74 7.00 17.20; H127 13.06 5.44 16.01"}, "run_times": ["relaxations with the learned potential PET-MAD and D3(BJ) (124 atoms): 26 s on 8 vCPUs (AMD EPYC).", "search for the step's paths with the learned potential PET-MAD and D3(BJ) (127 atoms): 2,811 s on 16 vCPUs (AMD EPYC).", "r²SCAN+rVV10 relaxation in our DFT code, with the learned potential PET-MAD choosing the steps, 4 runs (124 to 127 atoms): 174 to 421 s each on 16 vCPUs (AMD EPYC, Intel Xeon).", "r²SCAN+rVV10 single point in our DFT code, with a search for lower electronic states, 7 runs (124 to 127 atoms): 246 to 564 s each on 16 vCPUs (AMD EPYC, Intel Xeon, Intel Xeon 6975P-C).", "r²SCAN+rVV10 relaxation of a molecule in our DFT code, with the learned potential PET-MAD choosing the steps (3 atoms): 16 s on 8 vCPUs (AMD EPYC).", "r²SCAN+rVV10 single point of a molecule in our DFT code, with a search for lower electronic states (3 atoms): 17 s on 8 vCPUs (AMD EPYC).", "r²SCAN+rVV10 search for saddles and their ends in our DFT code, with the learned potential PET-MAD choosing the steps (127 atoms): 4,133 s on 16 vCPUs (Intel Xeon).", "rev-vdW-DF2 single point of a molecule in our DFT code, with a search for lower electronic states (3 atoms): 11 s on 8 vCPUs (AMD EPYC).", "RPBE single point of a molecule in our DFT code, with a search for lower electronic states (3 atoms): 8 s on 8 vCPUs (AMD EPYC).", "HSE06-D3(BJ) single point of a molecule in our DFT code, with a search for lower electronic states (3 atoms): 14 s on 8 vCPUs (AMD EPYC).", "rev-vdW-DF2 single point in our DFT code, with a search for lower electronic states (124 atoms): 229 s on 16 vCPUs (AMD EPYC).", "RPBE single point in our DFT code, with a search for lower electronic states (124 atoms): 192 s on 16 vCPUs (AMD EPYC).", "HSE06-D3(BJ) single point in our DFT code, with a search for lower electronic states (124 atoms): 43 s on one H200.", "rev-vdW-DF2 single points on 3 structures in our DFT code, with a search for lower electronic states (127 atoms): 666 s on 16 vCPUs (Intel Xeon).", "RPBE single points on 3 structures in our DFT code, with a search for lower electronic states (127 atoms): 590 s on 16 vCPUs (Intel Xeon).", "HSE06-D3(BJ) single points on 3 structures in our DFT code, with a search for lower electronic states (127 atoms): 130 s on one H100.", "r²SCAN+rVV10 force constants by finite differences in our DFT code, 4 runs (124 to 127 atoms): 985 to 3,662 s each on 16 vCPUs (AMD EPYC, Intel Xeon).", "r²SCAN+rVV10 force constants by finite differences in our DFT code (3 atoms): 31 s on 8 vCPUs (AMD EPYC)."]}